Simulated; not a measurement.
{"formula": "K3La2PuS6", "space_group": "C2/m", "property": "Bader charges", "method": {"name": "r²SCAN+rVV10, with Bader's analysis of the density", "program": "our DFT code", "known_error": "In our tests on over 100 crystals, our DFT code's and VASP's mean charges of an element differed by 0.01 e in the median, and by about 0.3 e at most, in perchlorates, where our DFT code's match a calculation with all the electrons."}, "notes": ["A Bader charge is not an oxidation state: in a salt it's usually smaller, and in an alloy it also counts how the atoms share the space.", "Our own script averages the atoms' charges, and gives any maximum of the density on a bond between two like atoms of a non-metal or metalloid to those atoms.", "The values leave out spin–orbit coupling.", "The remaining notes are on the crystal's structure and ground state.", "A partly filled 5f shell has several states in r²SCAN, and a calculation can end in one that is up to 0.1 eV per atom above the lowest, with another gap and another ranking of the magnetic orders.", "r²SCAN puts the filled 5f levels of plutonium too high and the empty ones too low, so the real gap may be much wider than r²SCAN's.", "With spin–orbit coupling a gap in r²SCAN+rVV10 is usually too narrow, so it needn't be nearer the real one than the gap without.", "r²SCAN+rVV10 can choose the wrong magnetic order, or give one to a crystal that really has none."], "caution": "The crystal's structure or ground state is in some doubt; see the notes after the results.", "structure": {"cell": {"a": 7.31, "b": 12.71, "c": 7.649, "beta": 108.66}, "sites": [["K", "2a", 0, 0, 0], ["K", "4g", 0, 0.3329, 0], ["La", "4h", 0, 0.1666, 0.5], ["Pu", "2d", 0, 0.5, 0.5], ["S", "4i", 0.2441, 0, 0.7099], ["S", "8j", 0.2327, 0.3367, 0.7102]], "relaxed_in": "r²SCAN+rVV10", "starting_structure": "a calculated one from the Alexandria database"}, "values": {"mean_charges_e": {"K": 0.81, "La": 1.91, "Pu": 1.84, "S": -1.35}, "mean_basin_volumes_Å3": {"K": 21.3, "La": 21.4, "Pu": 21.0, "S": 34.8}}, "ground_state": {"method": "r²SCAN+rVV10", "program": "our DFT code", "energy_above_hull_meV_per_atom": 2, "magnetic_order": "ferromagnetic", "kind_of_order_is_decided_in_this_method": false}, "notes_on_the_results": {"notes": ["The remaining notes are on the crystal's structure and ground state.", "The ground state's moments on plutonium are the spins alone, without the orbital moments that spin–orbit coupling brings. The real moments on plutonium, and their order, may be quite different, or they may vanish.", "The magnetic order is undecided, since the lowest states are too close to rank with confidence. The spins lie 7.3 Å or more apart and hardly couple, so they would be paramagnetic at all but the lowest temperatures."]}, "run_times": {"this_property": ["Our DFT code, r²SCAN+rVV10 single point with Bader charges (12 atoms, 150 k-points, spin-polarised): 56 s on 16 vCPUs (AMD EPYC)."]}}